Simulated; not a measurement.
{"formula": "BeTe", "space_group": "F-43m", "property": "the elastic constants, and the bulk, shear and Young's moduli", "method": {"name": "small strains, starting from the crystal as relaxed in revTPSS", "program": "VASP 6.6.1", "run_in": "revTPSS", "as_run": ["VASP strained the relaxed crystal, in revTPSS."], "in_general": "The cell is strained slightly along each independent direction, its atoms are relaxed, and the elastic constants are read from the stresses, in the ground state's own method and magnetic order. The moduli are Hill's means for a dense polycrystal at 0 K. They say how a perfect crystal gives at first, and nothing of when it yields or breaks. Our DFT code, VASP or ABINIT gives the forces and stresses, and our own scripts fit the constants to them. Outside our DFT code they also relax the atoms, and they correct VASP's stress for its cutoff."}, "notes": ["VASP strained the relaxed crystal, in revTPSS."], "values": {"bulk_modulus_in_GPa": 57, "shear_modulus_in_GPa": 40, "Young's_modulus_in_GPa": 98}, "structure": {"cell": {"a": 5.652}, "sites": [["Be", "4a", 0, 0, 0], ["Te", "4c", 0.25, 0.25, 0.25]], "relaxed_in": "revTPSS", "starting_structure": "a calculated one from the Materials Project"}, "notes_on_the_results": {"notes": ["Elastic constants in GPa (atoms relaxed under strains of about 1%): C₁₁ = 96.1, C₁₂ = 37.7, C₄₄ = 49.9.", "A polycrystal, by Hill's mean: bulk modulus 57.2 GPa, shear modulus 40.3 GPa, Young's modulus 97.8 GPa, Poisson's ratio 0.21."]}, "run_times": {"this_calculation": ["The learned potential PET-OMat, finite-difference Hessian to precondition DFT's relaxation, 2 runs (2 atoms): 13 to 14 s each on 4 vCPUs (AMD EPYC).", "VASP, revTPSS relaxation in a fixed cell for the elastic constants, 2 runs (2 atoms, 432 k-points, 2 steps): 25 to 26 s each on 4 vCPUs (Intel Xeon).", "Together these used 5.2 vCPU-minutes."]}}